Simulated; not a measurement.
{"formula": "Sr3AlSb3", "space_group": "Cmce", "property": "self-trapping of a carrier as a small polaron", "of": {"carrier": "hole"}, "method": {"name": "r²SCAN+rVV10 supercell at one k-point, searched from several distortions in PBEsol, with the carrier's self-interaction avoided by taking its energy from an orbital of the distorted, neutral cell and its forces from a run with a twentieth of it", "program": "VASP 6.6.1, with our DFT code for the permittivities", "known_error": "In 34 cases in oxides and halides, of which only three were free holes, it agreed with measurement on whether a carrier traps itself."}, "notes": ["A starting distortion around a single atom was calculated for Sb, and for no other element.", "Only a few of the crystal's bonds and sites were distorted, so a trap elsewhere isn't ruled out.", "The values leave out spin–orbit coupling.", "The remaining notes are on the crystal's structure and ground state.", "Without spin–orbit coupling, a narrow gap in r²SCAN+rVV10 of a compound of Sb, Te, Hg or Tl can be too wide as well as too narrow.", "With spin–orbit coupling a gap in r²SCAN+rVV10 is usually too narrow, so it needn't be nearer the real one than the gap without."], "caution": "The crystal's structure or ground state is in some doubt; see the notes after the results.", "values": {"trapping_energy_eV": 0.0}, "structure": {"cell": {"a": 20.421, "b": 6.906, "c": 13.524}, "sites": [["Sr", "8f", 0, 0.1888, 0.1466], ["Sr", "16g", 0.1758, 0.1968, 0.8703], ["Al", "8d", 0.4138, 0, 0], ["Sb", "8f", 0, 0.2125, 0.3929], ["Sb", "16g", 0.1605, 0.2115, 0.6223]], "relaxed_in": "r²SCAN+rVV10", "starting_structure": "a calculated one from the Materials Project"}, "ground_state": {"method": "r²SCAN+rVV10", "program": "our DFT code", "energy_above_hull_meV_per_atom": 0, "magnetic_order": "none"}, "notes_on_the_results": {"notes": ["The supercell has 56 atoms, and its images lie 10.8 Å apart. In that cell, at one k-point, VASP relaxed two starting distortions with PBEsol, in which none bound the hole, and then the likeliest of them with r²SCAN+rVV10. In r²SCAN+rVV10, at that k-point, the undistorted cell's highest filled orbital is 85% on Sb and 14% on Sr, counting only what lies within spheres about the atoms.", "No self-trapped hole was found. From the likeliest starting structure it spread through the cell in both functionals, even when the forces that it exerts on the atoms were artificially increased. So the trapping energy is given as 0. A large polaron, wider than the cell, isn't ruled out.", "The remaining notes are on the crystal's structure and ground state.", "The ground state's band edges weren't searched for again with spin–orbit coupling, so its gap with that may be too wide."]}, "run_times": {"this_property": ["Our DFT code, r²SCAN single point (28 atoms, 12 k-points): 20 s on 4 vCPUs (Intel Xeon).", "Our DFT code, r²SCAN single point (28 atoms, 48 k-points): 72 s on 16 vCPUs (Intel Xeon).", "Our DFT code, r²SCAN single point with band energies, 2 runs (28 atoms, 45 k-points): 20 s (bands at 4 k-points) and 64 s (bands at 49 k-points) on 16 vCPUs (Intel Xeon).", "Our DFT code, r²SCAN DFPT Γ-point phonons, permittivity and Born charges with their ground state (28 atoms, 45 k-points, 128-point k-mesh for the field's response in a reduced basis): 33 min on 32 vCPUs (Intel Xeon).", "pydefect, finite-size charge corrections, 3 runs: 3 s each on 4 vCPUs (AMD EPYC), summing to 9 s."]}}